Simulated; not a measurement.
{"formula": "PdIrTe3", "space_group": "Cmc2_1", "property": "orbital make-up of the electronic states", "method": {"name": "r²SCAN, with Löwdin's projections of the states", "program": "our DFT code", "known_error": "In our tests on 61 crystals, our DFT code and VASP agreed within 0.05 eV on a centre and 1 point on a share nine times in ten, but another choice of orbitals often changes a share by 10 to 60% of itself, and typically moves a centre by 0.1 eV, or by 0.3 for an early metal's d and 0.7 for a metal's p."}, "notes": ["Our DFT code projects the states on free atoms' orbitals, made orthogonal by Löwdin's method, and our own script averages over energy, so counts and shares are approximate.", "A shell's centre is the mean energy of the middle 80% of its filled states, over all its element's atoms, and its marks are the means around their 10% and 90% points. Its count includes its share of the bonds, so a formally empty shell has one too.", "Energies are from the Fermi level, and states are counted down to −12 eV, or −17 for Te 5s and Te 5p. A shell may have gaps between its marks, so its centre is a mean and needn't be a level. Weight in a distant band can pull a mark far out, and the centre too.", "Densities of states are of both spins, and are converged to about 5%, except beside narrow peaks and in dips. Those at the Fermi level are averaged over about 0.1 eV, so beside a steep edge they take in its tail.", "The rest of the states lies in shells that aren't named, such as most elements' outer s, or in no orbital, as between the atoms. Most metals' empty p shells aren't projected on, so their neighbours' counts and shares take in part of that weight.", "These states are calculated without spin–orbit coupling, which would split Ir 5d and Te 5p."], "values": {"filled_shells": {"Pd 4d": {"electrons_per_atom": 9.3, "centre_eV": -3.22, "lower_mark_eV": -5.1, "upper_mark_eV": -1.4}, "Ir 5d": {"electrons_per_atom": 8.0, "centre_eV": -3.48, "lower_mark_eV": -5.7, "upper_mark_eV": -1.7}, "Te 5s": {"electrons_per_atom": 1.8, "centre_eV": -12.36, "lower_mark_eV": -13.6, "upper_mark_eV": -7.2}, "Te 5p": {"electrons_per_atom": 4.0, "centre_eV": -4.33, "lower_mark_eV": -6.7, "upper_mark_eV": -1.3}}, "states_at_the_fermi_level_per_eV_per_atom": 0.65, "mean_states_per_eV_per_atom_in_ranges_from_the_fermi_level": {"−1.5 to 0 eV": 0.39, "−0.3 to 0 eV": 0.47, "0 to 0.3 eV": 0.5, "0 to 1.5 eV": 0.57}, "shares_at_the_fermi_level_percent": {"Te 5p": 47, "Ir 5d": 22, "Pd 4d": 19, "Te 5s": 8, "the rest": 5}, "states_at_the_fermi_level_per_eV_per_atom_of_its_element": {"Pd 4d": 0.62, "Ir 5d": 0.71, "Te 5s": 0.085, "Te 5p": 0.51}}, "structure": {"cell": {"a": 4.052, "b": 21.007, "c": 5.511}, "sites": [["Pd", "4a", 0, 0.0184, 0], ["Ir", "4a", 0, 0.3249, 0.0086], ["Te", "4a", 0, 0.1294, 0.2441], ["Te", "4a", 0, 0.2119, 0.7956], ["Te", "4a", 0, 0.444, 0.1996]], "relaxed_in": "r²SCAN", "starting_structure": "a calculated one from the Alexandria database"}, "ground_state": {"method": "r²SCAN", "program": "our DFT code", "energy_above_hull_meV_per_atom": 42, "magnetic_order": "none"}, "notes_on_the_results": {"notes": ["Within 1.5 eV of the Fermi level the density of states, per eV and atom and averaged over about 0.1 eV, is highest (0.79) at +1.35 eV. Within 1.5 eV of the Fermi level it is lowest (0.23) at −0.75 eV."]}, "run_times": {"this_property": ["Our DFT code, r²SCAN single point with density of states (10 atoms, 567 k-points, 3,468-point k-mesh for the density of states): 2.1 min on 16 vCPUs (AMD EPYC)."]}}